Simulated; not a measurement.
{"formula": "C12H18N8O2", "space_group": "P-1", "property": "band gap", "method": {"name": "HSE06, without phonons or spin–orbit coupling, but for the values that name the coupling", "program": "dft", "known_error": "In our tests on crystals of molecules or rare-gas atoms, HSE06's gap was 2 to 4.6 eV narrower than our G₀W₀'s and 3.8 narrower than one measured band gap, though 0.3 above one edge of absorption."}, "notes": ["HSE06's band edges were sought on its k-mesh, at points where the ground state's bands lie at or near their edges, and where its own levels pointed to a narrower gap. So a place that symmetry doesn't fix is usually taken from those bands, and is only rough.", "Coordinates of k are in the reciprocal axes of the conventional cell."], "values": {"band_gap_eV": 5.06, "gap_type": "indirect", "valence_top_at": "near k = (−0.3, 0.17, 0.43)", "conduction_bottom_at": "zone-boundary point k = (0, 0.5, −0.5)", "least_direct_gap_eV": 5.11, "least_direct_gap_at": "near k = (0.1, −0.14, 0.42)", "band_gap_with_spin_orbit_eV": 5.06}, "structure": {"cell": {"a": 7.532, "b": 7.278, "c": 7.849, "alpha": 97.68, "beta": 108.3, "gamma": 113.17}, "sites": [["C", "2i", 0.0312, 0.3854, 0.2579], ["C", "2i", 0.0492, 0.302, 0.0902], ["C", "2i", 0.0733, 0.0738, 0.5989], ["C", "2i", 0.1185, 0.7848, 0.0848], ["C", "2i", 0.2453, 0.3184, 0.1053], ["C", "2i", 0.3033, 0.1257, 0.6532], ["H", "2i", 0.0274, 1.0036, 0.7031], ["H", "2i", 0.0587, 0.2182, 0.6155], ["H", "2i", 0.1666, 0.5702, 0.6327], ["H", "2i", 0.2826, 0.6847, 0.8732], ["H", "2i", 0.3275, 0.3242, 0.4814], ["H", "2i", 0.3251, -0.0138, 0.6516], ["H", "2i", 0.3492, 0.1096, 0.4034], ["H", "2i", 0.3986, 0.2361, 0.7934], ["H", "2i", 0.4495, 0.6923, 0.4185], ["O", "2i", 0.1899, 0.4682, 0.4141], ["N", "2i", 0.1535, 0.6267, 0.7521], ["N", "2i", 0.2596, 0.8553, 0.2311], ["N", "2i", 0.3885, 0.2238, 0.522], ["N", "2i", 0.4107, 0.3331, 0.1253]], "relaxed_in": "r²SCAN+rVV10", "starting_structure": "a measured one from the Crystallography Open Database"}, "ground_state": {"method": "r²SCAN+rVV10", "program": "dft", "energy_above_hull_meV_per_atom": 170, "band_gap_eV": 4.08, "magnetic_order": "none"}, "notes_on_the_results": {"notes": ["Spin–orbit coupling doesn't change the gap in r²SCAN on this structure, and so is taken not to change HSE06's."]}, "run_times": {"this_property": ["HSE06 single point with band energies (40 atoms, 18 k-points, bands at 9 k-points): 17 s on 16 vCPUs (AMD EPYC).", "r²SCAN single point, 2 runs (40 atoms): 7 s (36 k-points) and 12 s (120 k-points) on 16 vCPUs (AMD EPYC).", "r²SCAN single point with band energies, 3 runs (40 atoms, 36 k-points): from 8 s (bands at 45 k-points) to 10 s (bands at 126 k-points) on 16 vCPUs (AMD EPYC), summing to 27 s.", "r²SCAN+SOC single point with band energies (40 atoms, 36 k-points, with a search for the band edges over many further k-points): 19 s on 16 vCPUs (AMD EPYC).", "Together these used 22 vCPU-minutes.", "Of these, the runs added for a study of the band edges with spin–orbit coupling (methods run: r²SCAN, r²SCAN+SOC) used 17 vCPU-minutes.", "A calculation may also rest on runs that weren't added for it."]}}